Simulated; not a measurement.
{"formula": "Ti3Mo2Pt", "space_group": "P4/mmm", "property": "orbital make-up of the electronic states", "method": {"name": "r²SCAN, with Löwdin's projections of the states", "program": "our DFT code", "known_error": "In our tests on 61 crystals, our DFT code and VASP agreed within 0.05 eV on a centre and 1 point on a share nine times in ten, but another choice of orbitals often changes a share by 10 to 60% of itself, and typically moves a centre by 0.1 eV, or by 0.3 for an early metal's d and 0.7 for a metal's p."}, "notes": ["Our DFT code projects the states on free atoms' orbitals, made orthogonal by Löwdin's method, and our own script averages over energy, so counts and shares are approximate.", "A shell's centre is the mean energy of the middle 80% of its filled states, over all its element's atoms, and its marks are the means around their 10% and 90% points. Its count includes its share of the bonds, so a formally empty shell has one too.", "Energies are from the Fermi level, and states are counted down to −12 eV, or −17 for Ti 3d and Mo 4d. A shell may have gaps between its marks, so its centre is a mean and needn't be a level. Weight in a distant band can pull a mark far out, and the centre too.", "Densities of states are of both spins, and are converged to about 5%, except beside narrow peaks and in dips. Those at the Fermi level are averaged over about 0.1 eV, so beside a steep edge they take in its tail.", "The rest of the states lies in shells that aren't named, such as most elements' outer s, or in no orbital, as between the atoms. Most metals' empty p shells aren't projected on, so their neighbours' counts and shares take in part of that weight.", "These states are calculated without spin–orbit coupling, which would split Pt 5d."], "values": {"filled_shells": {"Ti 3d": {"electrons_per_atom": 2.8, "centre_eV": -1.71, "lower_mark_eV": -4.2, "upper_mark_eV": -0.3}, "Mo 4d": {"electrons_per_atom": 5.5, "centre_eV": -1.72, "lower_mark_eV": -3.4, "upper_mark_eV": -0.4}, "Pt 5d": {"electrons_per_atom": 8.9, "centre_eV": -4.07, "lower_mark_eV": -5.2, "upper_mark_eV": -2.0}}, "states_at_the_fermi_level_per_eV_per_atom": 0.94, "mean_states_per_eV_per_atom_in_ranges_from_the_fermi_level": {"−1.5 to 0 eV": 1.22, "−0.3 to 0 eV": 1.14, "0 to 0.3 eV": 0.76, "0 to 1.5 eV": 0.79}, "shares_at_the_fermi_level_percent": {"Ti 3d": 43, "Mo 4d": 37, "Pt 5d": 4, "the rest": 16}, "states_at_the_fermi_level_per_eV_per_atom_of_its_element": {"Ti 3d": 0.8, "Mo 4d": 1.04, "Pt 5d": 0.24}}, "structure": {"cell": {"a": 3.171, "c": 9.338}, "sites": [["Ti", "1a", 0, 0, 0], ["Ti", "2g", 0, 0, 0.3294], ["Mo", "2h", 0.5, 0.5, 0.1688], ["Pt", "1d", 0.5, 0.5, 0.5]], "relaxed_in": "r²SCAN", "starting_structure": "a calculated one from the Alexandria database"}, "ground_state": {"method": "r²SCAN", "program": "our DFT code", "energy_above_hull_meV_per_atom": 81, "magnetic_order": "none"}, "notes_on_the_results": {"notes": ["Within 1.5 eV of the Fermi level the density of states, per eV and atom and averaged over about 0.1 eV, is highest (1.42) at −1.35 eV. Within 1.5 eV of the Fermi level it is lowest (0.54) at +0.65 eV."]}, "run_times": {"this_property": ["Our DFT code, r²SCAN single point with density of states (6 atoms, 484 k-points, 3,087-point k-mesh for the density of states): 23 s on 4 vCPUs (Intel Xeon)."]}}